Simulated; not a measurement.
{"film": "amorphous InGaZnO₄ (cooled at 270 K/ps)", "defect": "one H in an oxygen vacancy", "method": "Plane-wave PAW DFT in VASP 6.6.1, with the potentials In_d, Ga_d_GW, Zn, O and H, at 450 eV, in a periodic amorphous cell of about 72 metal atoms, made self-consistent at the one k-point (¼, ¼, ¼). Each run begins with a rough one in PBEsol, which in a charged cell gives a BRMIX warning, as it starts from neutral atoms. Every run is a single point at a structure that r²SCAN relaxed in our DFT code, in a cell that a learned potential had quenched. A defect's structure is a minimum from a search about one site. It needn't be the lowest there, nor its charge the stable one. The cell has one defect for about 100 O, and a uniform background cancels any charge. Its O are matched to the perfect film's by the least movement, which also names any vacant site, and a distance from the defect is from the nearest of that site and its H. r²SCAN and LAK are meta-GGAs, and HSE06 is a screened hybrid. A quadrupole coupling, as NMR sees it, is C_Q = eQV_zz/h, where V_zz is the largest principal value in size of the electric field gradient at the nucleus, with the atoms at rest and no spin. η is that tensor's asymmetry, from 0 to 1, and near 1 the sign of C_Q means little. Q is 2.85783 for ²H, −25.58 for ¹⁷O, 772 for ¹¹⁵In, 107 for ⁷¹Ga and 122 for ⁶⁷Zn, in mb (Pyykkö, Mol. Phys. 116, 1328, 2018), the last good to 8%. The cores are frozen, so their polarisation is left out. The atoms described are any H, any hydroxyl's O, the nearest metal to any H on metal and, where electrons are trapped, the nearby metal or pair of metals whose spheres gain most s electrons in r²SCAN. Beside an H, those must also match the metals that hold the electrons in our DFT code. If that leaves no O or no metal, the most changed one is added, which is that within 4 Å whose 1s level the defect moves most, up or down. In, Ga and Zn count as bonded to O within 2.65, 2.35 and 2.5 Å, and to H within 2.45, 2.2 and 2.25, and H to O within 1.3.", "film's_making": "The film is modelled by 8 cubic, periodic and stoichiometric cells of 168 atoms, with no surface and no hydrogen of their own. A learned potential cooled each from a melt, at 270 K/ps from 1,900 to 700 K, at no pressure. r²SCAN relaxed the cells to zero pressure, though a cube keeps a shear stress of about 1 GPa, and aged them: it put a vacancy (neutral, and +2) or a proton at each O, or a hydride beside each metal atom, relaxed, undid that and relaxed again, and kept any form that was over 0.04 eV lower with no O–O or metal–metal bond. A wider search can still find lower ones. A sputtered or ALD film isn't made so, and its structure may differ.", "known_errors": "Against PySCF's r²SCAN with all electrons in 11 small molecules, the gradients at In, Ga and Zn were on average 10 to 12% too small with the usual potentials, and 2 to 4% with semicore ones, which free the next s and p shells. With either they were about 4% too small at O, and 3% too large at H. In four cells of amorphous InGaZnO₄, semicore potentials raised In's by 10%, Ga's by 9% and Zn's by 4%. No value here is corrected for that. In five defects' cells with the usual potentials, a cutoff of 600 eV or four k-points moved an element's in r²SCAN by under 1% on average. No larger cell was tried, and no second code has repeated a film.", "lab_check": "Against seven measured couplings of Zn, Ga and O in crystalline oxides and hydroxides, r²SCAN's median miss was 20%, which misses our bar of 15%, LAK's 20% and HSE06's 18%. r²SCAN's were 20 to 26% too small at three Ga, 43% at the one Zn, and up to 17% too large at three O. With semicore potentials, which we tried afterwards, its median miss was 18%. We found none at In or H, or in a film.", "series": "Quadrupole couplings: single H atoms in oxygen vacancies in amorphous InGaZnO₄ (cooled at 270 K/ps)", "cell": {"name": "cell 5, site 122", "atoms_with_no_defect": "In24 Ga24 Zn24 O96", "side_Å": 12.91, "film's_density_g/cm³": 5.75}, "charge": "−1", "hydrogen_is": "H on metal", "metals_about_the_vacant_site_in_the_perfect_film": "InGa2", "atoms_within_4_Å_of_the_defect_or_described_below,_by_their_numbers_in_this_cell,_xyz_in_Å": "the vacant site: 0.18 -0.59 -0.09; H 167: 0.00 0.00 0.00; Ga 31: 1.41 0.02 0.89; Ga 27: -1.18 -0.20 -1.25; O 130: -0.63 -1.91 -1.69; O 153: 1.94 -1.78 1.13; In 20: 0.86 -2.93 -0.47; O 148: 0.26 -0.08 2.54; O 95: -0.90 1.38 -2.11; O 107: 2.67 0.28 -0.82; Zn 61: -1.35 1.10 2.41; O 133: -0.77 2.61 1.38; O 150: 2.17 1.55 1.48; O 106: -2.95 0.16 -0.98; Ga 37: 2.70 -0.77 -2.32; O 72: 1.23 -0.19 -3.29; O 127: 2.50 -2.52 -1.83; Zn 53: 0.93 -2.39 2.81; O 131: -2.80 -0.27 2.25; In 0: -1.32 -3.76 1.22; Ga 30: 0.31 1.71 -3.43; In 18: 1.19 3.42 1.30; O 138: 1.04 3.62 -0.80", "about_this_form": ["The perfect film here is a lower form of the cell, to which the search for this defect led.", "Its H is bonded as at charge +1, and metals nearby trap the two further electrons. Except in Ga-rich films with no In, such forms nearly always lie over their site's form at +1 in HSE06, even with the Fermi level at the conduction edge.", "The film doesn't go back once this defect is undone, so its changes include a lasting rearrangement."], "nuclei": [{"nucleus": "²H of atom 167", "is": "an H on metal", "neighbours_(and_how_many_O_each_metal_has)": "Ga at 1.67 Å (4 O), Ga at 1.73 Å (3 O); nearest O at 2.56 and 2.62 Å", "C_Q_MHz": {"r²SCAN": 0.1, "LAK": 0.103, "HSE06": 0.103}, "η": {"r²SCAN": 0.04, "LAK": 0.04, "HSE06": 0.04}}, {"nucleus": "¹⁷O of atom 95", "is": "the most changed O within 4 Å", "neighbours_(and_how_many_O_each_metal_has)": "Ga at 1.82 Å (3 O), Ga at 1.82 Å (5 O), In at 2.54 Å (6 O)", "from_the_defect_Å": 2.67, "in_the_perfect_film": "Ga at 1.84 Å (4 O), Ga at 1.85 Å (4 O), In at 2.25 Å (5 O)", "moved_from_there_Å": 0.2, "in_the_perfect_film_in_r²SCAN": {"C_Q_MHz": 5.58, "η": 0.27}, "C_Q_MHz": {"r²SCAN": 3.98, "LAK": 3.74, "HSE06": 4.16}, "η": {"r²SCAN": 0.98, "LAK": 0.97, "HSE06": 0.97}}, {"nucleus": "⁷¹Ga of atom 31", "is": "the nearest metal to an H on metal", "neighbours": "O at 1.81, 1.89, 2.01 and 2.15 Å; H at 1.67 Å; nearest metal Zn at 3.11 Å", "from_the_defect_Å": 1.67, "in_the_perfect_film": "O at 1.79, 1.82, 1.88 and 1.94 Å; nearest metal In at 3.02 Å", "moved_from_there_Å": 0.21, "in_the_perfect_film_in_r²SCAN": {"C_Q_MHz": -27.2, "η": 0.22}, "C_Q_MHz": {"r²SCAN": -22.2, "LAK": -22.5, "HSE06": -23.2}, "η": {"r²SCAN": 0.19, "LAK": 0.21, "HSE06": 0.17}}, {"nucleus": "¹¹⁵In of atom 0", "is": "a metal with a share of the trapped electrons", "neighbours": "O at 2.11, 2.20 and 2.20 Å; nearest metal Zn at 2.87 Å", "from_the_defect_Å": 3.75, "in_the_perfect_film": "O at 2.06, 2.12, 2.13, 2.21 and 2.26 Å; nearest metal Zn at 2.86 Å", "moved_from_there_Å": 2.86, "s_electrons_gained_in_r²SCAN": 0.18, "in_the_perfect_film_in_r²SCAN": {"C_Q_MHz": 129, "η": 0.49}, "C_Q_MHz": {"r²SCAN": -346, "LAK": -359, "HSE06": -367}, "η": {"r²SCAN": 0.38, "LAK": 0.35, "HSE06": 0.39}}, {"nucleus": "¹¹⁵In of atom 20", "is": "a metal with a share of the trapped electrons", "neighbours": "O at 2.16, 2.18, 2.18 and 2.25 Å; nearest metal In at 2.89 Å", "from_the_defect_Å": 2.48, "in_the_perfect_film": "O at 1.99, 2.09, 2.15, 2.23 and 2.35 Å; nearest metal Ga at 3.02 Å", "moved_from_there_Å": 0.4, "s_electrons_gained_in_r²SCAN": 0.05, "in_the_perfect_film_in_r²SCAN": {"C_Q_MHz": -333, "η": 0.65}, "C_Q_MHz": {"r²SCAN": -157, "LAK": -168, "HSE06": -166}, "η": {"r²SCAN": 0.73, "LAK": 0.67, "HSE06": 0.74}}], "other_atoms_within_4_Å": {"columns": "the atom (and its neighbours), its distance from the defect in Å, C_Q in MHz in the perfect film in r²SCAN, the same here in r²SCAN, LAK and HSE06, and η here in r²SCAN", "rows": ["Ga 27 (3 O and 1 H, was 4 O) 1.73 27.8 28.5 28.6 30.4 0.54", "O 130 (InGaZn, was In2GaZn) 2.23 2.19 5.68 5.36 5.90 0.52", "O 153 (In2GaZn) 2.45 1.84 2.44 2.34 2.54 0.43", "O 148 (Ga2Zn2, was Ga2Zn) 2.56 3.93 3.40 3.24 3.51 0.49", "O 107 (Ga3, was Ga2) 2.74 5.05 5.93 5.55 6.14 0.20", "Zn 61 (4 O) 2.97 24.7 24.9 25.4 25.3 0.72", "O 133 (In2Zn) 3.05 5.67 5.63 5.22 5.88 0.27", "O 150 (InGa2) 3.05 4.93 5.14 4.91 5.29 0.40", "O 106 (InGaZn) 3.12 3.66 4.55 4.29 4.73 0.57", "Ga 37 (4 O) 3.38 -11.9 12.8 12.8 13.1 0.29", "O 72 (Ga3Zn, was Ga2) 3.39 4.82 -4.35 -4.13 -4.52 0.95", "O 127 (InGa2) 3.49 6.49 6.24 5.83 6.46 0.15", "Zn 53 (5 O, was 4 O) 3.49 22.1 19.8 20.4 20.5 0.25", "O 131 (InZn3) 3.60 -2.57 -1.32 -1.28 -1.38 0.92", "Ga 30 (5 O, was 4 O) 3.84 -17.3 -21.8 -22.0 -22.7 0.35", "In 18 (6 O, was 5 O) 3.85 176 -44 -44 -46 0.53", "O 138 (InGaZn) 3.85 5.84 5.25 4.85 5.47 0.73"]}, "run_times": ["r²SCAN ground state, with core levels and field gradients, in VASP, 2 runs (168 atoms): 559 to 974 s each on 16 vCPUs (AMD EPYC, Intel Xeon).", "LAK ground state, with core levels and field gradients, in VASP (168 atoms): 829 s on 16 vCPUs (Intel Xeon).", "HSE06 ground state, with core levels and field gradients, in VASP (168 atoms): 3,738 s on 16 vCPUs (AMD EPYC)."]}